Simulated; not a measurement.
{"material": "amorphous Ge₂₃Te₇₇", "nominal_atomic_percent": {"Ge": 23.0, "Te": 77.0}, "how_its_cells_were_made": "A learned potential (a NEP) cooled 6 melts of about 100 atoms (starting temperature 1200 K) at 0.7 K/ps, under 0.3 GPa, and another, PET-MAD, annealed them. VASP, in r²SCAN+rVV10 without spin, then relaxed each glass's atoms and volume at 0 K. The melts were cooled under a load, which was chosen to bring six trial glasses near their measured densities. So fast a quench leaves more disorder than a real glass has, and the composition may really crystallise or unmix.", "cells": 6, "density": {"method": "The volume that VASP's r²SCAN+rVV10 gave after the learned potential's quench.", "known_error": "It was about 4% under the measured density in 32 chalcogenide glasses and films.", "g_per_cm3": 5.4}, "thermal_conductivity": {"method": "Calculated by the harmonic theory of Allen and Feldman, in r²SCAN+rVV10 without spin, by our plane-wave PAW DFT code. That relaxed each cell's atoms again at its volume, to 0.003 eV/Å, and found its force constants by perturbation theory, at 300 eV and Γ. They were interpolated to 4×4×4 wavevectors, with the long-ranged forces of the Born charges. Those forces are left out in cells 1, 3 and 5, where the filled and empty levels at that k-point, which may be a defect's, lie within 0.5 eV, and the levels there are smeared by 0.05 eV. A mode's diffusivity sums its couplings to the others by the heat flux, and we gave that sum's delta function a Gaussian's standard deviation of 0.27 meV, which is four spacings of the lower half of the modes. The modes have Bose–Einstein statistics, and the structure is frozen at every temperature. Anharmonicity, the long free paths of sound waves, any electrons' heat and a film's interfaces are left out.", "known_error": "It usually reads low, and it failed its check on changes. For about 35 chalcogenide glasses and films at room temperature, it gave a median of about 0.75 of the measured value, and 0.6 to 1.15 for eight in ten. Most bulk selenides read about 0.7, as did Ge₂Sb₂Te₅, the best-measured film, while one laboratory's films and two Te-rich glasses mostly read high. It followed the changes among bulk Ge–Ga–Se glasses, but among like tellurides it did worse than assuming none. Other temperatures are unchecked, and many such glasses soften or crystallise below 600 K.", "numerical_tests": "In tests on about ten chalcogenide cells, another k-point moved the value at 300 K by up to 4%, and the recommended 500 eV by about 1% at most. Leaving out the Born charges' forces lowered it by 2 to 6%. VASP's force constants, with our own sum, gave 7% more in one cell. Twice the atoms moved GeSe₂'s by −1 ± 3%.", "at_300_k_w_per_m_k": 0.125, "its_standard_error_over_the_cells": 0.004, "by_cell_at_300_k_w_per_m_k": {"1": 0.131, "2": 0.132, "3": 0.133, "4": 0.114, "5": 0.122, "6": 0.116}, "thermal_diffusivity_at_300_k_mm2_per_s": 0.109, "by_temperature_w_per_m_k": {"100 K": 0.118, "150 K": 0.122, "200 K": 0.123, "250 K": 0.124, "300 K": 0.125, "400 K": 0.125, "500 K": 0.125, "600 K": 0.125}, "notes_on_the_results": {"cautions": ["Cell 3: It had an imaginary mode of 1.8 cm⁻¹ at Γ, and was pushed along that and relaxed again."]}}, "minimum_thermal_conductivity": {"method": "Cahill and Pohl's formula, for comparison, with the speeds of sound from Voigt's averages of VASP's r²SCAN+rVV10 elastic constants. For those a learned potential proposed how the ions follow a strain.", "known_error": "It reads high. For about 35 chalcogenides, the value at 300 K was a median 1.3 times the measured one, and 1.1 to 2.1 for eight in ten. Such cells' Young's moduli average about 14% under the measured ones, so the speeds are probably a little low.", "longitudinal_and_transverse_speeds_km_per_s": [2.18, 1.18], "at_300_k_w_per_m_k": 0.23, "at_high_temperature_w_per_m_k": 0.23}, "thermodynamics": {"method": "Our harmonic sums over the same r²SCAN+rVV10 modes of our DFT code, at constant volume.", "known_error": "They weren't checked against measurements. They leave out anharmonicity, expansion, the glass transition and the configurational entropy.", "heat_capacity_j_per_g_k": {"100 K": 0.175, "150 K": 0.195, "200 K": 0.204, "250 K": 0.209, "300 K": 0.211, "400 K": 0.214, "500 K": 0.215, "600 K": 0.215}, "vibrational_entropy_at_300_k_j_per_k_and_mole_of_atoms": 48.6, "zero_point_energy_mev_per_atom": 19.2}, "vibrations": {"method": "Our sums over the same harmonic r²SCAN+rVV10 modes and Allen–Feldman diffusivities of our DFT code, with the cells pooled. A participation ratio is 1 where all atoms share a mode's energy equally.", "known_error": "They weren't checked against measurements. In four cells of various glasses, VASP's wavenumbers agreed within about 5 cm⁻¹ (root mean square). So small a cell describes the lowest band poorly, and overstates a localised mode's participation ratio.", "columns": ["per cent of the modes", "their mean diffusivity in mm²/s", "per cent of the conductivity at 300 K", "their mean participation ratio at Γ", "per cent of the infrared intensity at Γ, by the Born charges of cells 2, 4 and 6"], "by_wavenumber_per_cm": {"0 to 20": [3.8, 0.398, 14.4, 0.35, 1.1], "20 to 40": [12.6, 0.243, 28.8, 0.45, 4.3], "40 to 60": [16.3, 0.175, 26.6, 0.46, 8.9], "60 to 80": [16.1, 0.118, 17.7, 0.43, 11.5], "80 to 100": [9.6, 0.066, 5.9, 0.29, 9.6], "100 to 120": [5.1, 0.032, 1.5, 0.15, 7.9], "120 to 140": [6.8, 0.025, 1.6, 0.16, 11.5], "140 to 160": [7.1, 0.022, 1.4, 0.11, 10.8], "160 to 180": [5.8, 0.011, 0.6, 0.08, 6.0], "180 to 200": [3.7, 0.007, 0.2, 0.05, 7.5], "200 to 220": [6.4, 0.013, 0.7, 0.07, 12.1], "220 to 240": [5.1, 0.012, 0.5, 0.07, 6.2], "240 to 260": [1.3, 0.008, 0.1, 0.04, 2.5], "260 to 280": [0.1, 0.0, 0.0, 0.02, 0.0]}}, "dielectric_response": {"method": "Perturbation theory in r²SCAN+rVV10 by our DFT code, on one shifted k-point, with the ions' part from the harmonic modes at Γ. One soft mode can dominate that part in a cell, so these are medians over cells 2, 4 and 6.", "known_error": "These weren't checked against measurements, and defect levels in a quenched cell's gap can inflate them. In 99 chalcogenide cells the electronic constant was a median 6% above that of a method in VASP, and the static one 9%. In cells 2, 4 and 6, the program warned that the k-points may be too few for this response.", "electronic_dielectric_constant": 15.9, "static_dielectric_constant": 27.7, "mean_born_charges_e": {"Ge": 2.02, "Te": -0.6}}, "run_times": ["r²SCAN+rVV10 relaxation, perturbation theory and Allen–Feldman sums in our DFT code, 3 runs (100 atoms): 3,260 to 6,496 s each on 16 vCPUs (AMD EPYC).", "r²SCAN+rVV10 relaxation, perturbation theory with a field and Allen–Feldman sums in our DFT code, 3 runs (100 atoms): 3,080 to 3,801 s each on 16 vCPUs (AMD EPYC)."]}